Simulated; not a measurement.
{"material": "P4/mmm FePd(001) on P4/mmm TiAl(001)", "family": "joints between two conductors", "design": {"substrate": "TiAl", "film": "FePd", "fit": 1}, "method": "One abrupt interface between two stoichiometric slabs in vacuum, at 0 K, with the film strained to the substrate. Indices are on the axes of each space group's standard setting. Each crystal was relaxed beforehand in r²SCAN+rVV10 in VASP. The learned potential PET-MAD ranked its faces and endings, and with D3 chose the arrangement, and but for magnetic metals and some other magnets set the film's thinning and inner displacements and each slab's far face, which DFT holds as they are. r²SCAN+rVV10 in our DFT code (PAW, 480 eV, dipole correction) relaxed up to 6 Å on each side of the interface, and the same atoms of each slab alone, for up to three pairs of endings. The values are those of the pair with the highest work of separation less the cost of its two cuts, which is the potential's less what the bare slabs gain in DFT.", "check_against_measurements": {"summary": "The works were compared with published values for 30 pairs. The 6 pairs of solid elements, whose values rest on estimated surface energies, were 0.27 J/m² off (root mean square), but the 24 of a metal on a carbide, nitride or boride, mostly measured as liquid drops and then raised by 28% (the median by which the solid metals' calculated surface energies exceed their liquids' measured surface tensions), were 1.3 J/m² too high on average, and their differences hardly beat predicting none (1.15 against 1.26 J/m²). The work functions of 41 faces, nearly all of elements, were 0.31 eV off, and 0.11 eV too low on average. Works between other compounds, and the distance, are unchecked. About a fifth of the library was added after this comparison: most of its magnets, ordered alloys and semimetals, every crystal of over 24 atoms, and those with Pr, Nd or a noble gas.", "properties": {"work of separation": {"bar": "missed, with an error in a change of 1.18 J/m², against a bar of 0.45 and 1.44 for predicting no change", "least_change_taken_as_resolved": "1.45 J/m²"}, "contact potential": {"bar": "missed, with an error in a change of 0.41 eV, against a bar of 0.30 and 0.82 for predicting no change", "least_change_taken_as_resolved": "0.45 eV"}}}, "warnings": ["r²SCAN often makes a magnetic metal's moments too large, as it may FePd's.", "Nothing tests how far the two crystals would react in time, or whether this interface could be grown. Other faces, endings or oxygen contents can give very different values."], "substrate": {"formula": "TiAl", "space_group": "P4/mmm", "lattice_lengths_A": [2.806, 2.806, 4.061], "face": "(001)", "cells_in_the_ending": 1, "outer_planes_before_relaxing": "Ti, Al at 2.0 Å", "on_the_relaxed_bare_face": "each element's outermost atom lies at a depth of 0.0 Å for Ti and 1.9 Å for Al", "bare_work_function_eV": 4.7}, "film": {"formula": "FePd", "space_group": "P4/mmm", "lattice_lengths_A": [2.7, 2.7, 3.721], "face": "(001)", "cells_in_the_ending": 1, "outer_planes_before_relaxing": "Fe, Pd at 1.9 Å", "on_the_relaxed_bare_face": "each element's outermost atom lies at a depth of 0.0 Å for Fe and 1.7 Å for Pd", "note": "The lattice lengths are the unstrained crystal's, and the bare levels the strained film's.", "bare_work_function_eV": 4.29}, "fit": "1 cell of FePd(001) on 1 of TiAl(001), with [010] along [100], in 7.9 Å² and 14 atoms; the film is strained by +3.9% and +3.9% in the plane and −4.3% along its normal", "values": {"work_of_separation_J_per_m2": 5.39, "shortest_distance_across_A": 2.59, "contact_potential_eV": -0.41}, "standard_errors": {}, "definitions": {"work_of_separation_J_per_m2": "The energy to part the interface into two relaxed slabs, with the film still strained.", "shortest_distance_across_A": "The shortest distance between an atom of the substrate and one of the film.", "contact_potential_eV": "The film's work function less the substrate's, on the bare faces that join."}, "search": ["the learned potential PET-MAD, with D3's dispersion, relaxed 32 placings of 4 pairs of endings, and has a work of separation of 6.79 J/m² for this one", "TiAl ends, before relaxing and in one cell of its face, in Ti, Al at 2.0 Å", "FePd ends, before relaxing and in one cell of its face, in Fe, Pd at 1.9 Å", "the potential has no spin, and was given Cr in place of Fe", "in the search, magnetic FePd kept its bulk's structure throughout"], "other_endings": ["in the same DFT with TiAl ending in Al, Ti at 2.0 Å, which ranks 0.46 J/m² behind: contact potential +0.10 eV and work of separation 4.91 J/m², with a bare work function of 4.20 eV for TiAl and Fe–Al nearest across (its joined cell's furthest atom, of Ti, moved 0.03 Å)"], "bonding": "shortest distance across 2.59 Å (Fe–Ti, the film's atom first); contacts within 1.17 times their covalent radii and 0.7 Å of both atoms' shortest: Fe–Ti 50.8 per nm² at 2.59–2.85 Å", "magnetism": ["bulk FePd is ferromagnetic, with 3.2 µB on Fe and 3.5 µB for each formula unit, which came lowest from 6 collinear starts in VASP's r²SCAN before it was relaxed, by 87 meV for each magnetic atom; longer and non-collinear orders weren't tried, and the real crystal's may differ", "in our DFT code's spheres, which differ from VASP's, its magnetic atoms nearest the interface have 3.0 µB on Fe, against 3.3 µB on Fe at the bare face; inside the slab they have 3.3 µB on Fe", "with spins started as in the bulk, the joined cell has 14.0 µB, and its parts 14.5"], "moments_of_the_structures_atoms_bohr_magnetons": [-0.01, -0.01, -0.01, 0.09, -0.0, -0.14, 0.33, 3.39, 0.39, 3.33, 0.38, 3.33, 0.37, 3.04], "structure": {"cell_A": [[2.806, 0.0, 0.0], [0.0, 2.806, 0.0], [0.0, 0.0, 38.4]], "symbols": "Al Ti Al Ti Al Ti Pd Fe Pd Fe Pd Fe Pd Fe", "substrate_atoms": 6, "positions_from_the_learned_potential_A": [[1.4, 1.4, 7.07], [2.8, 0.0, 8.98], [1.4, 1.4, 11.02], [2.8, 2.81, 13.04], [1.4, 1.4, 15.05], [0.0, 2.8, 17.15], [0.21, 2.53, 31.33], [1.61, 1.13, 29.55], [0.21, 2.53, 27.77], [1.61, 1.13, 25.99], [0.21, 2.53, 24.21], [1.61, 1.13, 22.43], [0.21, 2.53, 20.65], [1.61, 1.13, 18.87]], "relaxed_positions_A": [[1.4, 1.4, 7.07], [2.8, 0.0, 8.98], [1.4, 1.4, 11.02], [2.82, 2.79, 13.02], [1.44, 1.37, 15.04], [0.06, 2.77, 17.07], [0.19, 2.55, 31.34], [1.59, 1.14, 29.56], [0.19, 2.55, 27.78], [1.59, 1.14, 26.0], [0.19, 2.55, 24.22], [1.58, 1.15, 22.44], [0.17, 2.56, 20.65], [1.54, 1.19, 18.92]], "largest_force_eV_per_A": 0.045}, "run_times": ["structure search with the learned potential PET-MAD and D3 (14 atoms): 65 s on 16 vCPUs (AMD EPYC).", "r²SCAN+rVV10 relaxation of a slab in our DFT code, 5 runs (6 to 14 atoms): 25 to 81 s each on 16 vCPUs (Intel Xeon).", "r²SCAN+rVV10 single point of a slab in our DFT code, 5 runs (6 to 14 atoms): 9 to 338 s each on 16 vCPUs (Intel Xeon)."]}